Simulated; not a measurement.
{"formula": "YCuZn", "space_group": "Pnma", "property": "plasma frequency and Fermi velocity", "method": {"name": "r²SCAN", "program": "The DFT code and BoltzTraP2 26.3.1", "known_error": "In our tests on 28 metals, its plasma frequencies missed the measured ones by 13% in the median and were mostly too high, most of all in the magnets Fe and FeSn, at 1.7 and 2.6 times the measured."}, "notes": ["BoltzTraP2 interpolated the bands from 2790 irreducible k-points. The sums over the Fermi surface are at 300 K, without spin–orbit coupling. The plasma frequency is Drude's, unscreened. All electrons are taken to have one mean free path λ, which isn't calculated. Correlations that make electrons heavier are left out."], "values": {"plasma_frequency_eV": 3.69, "rms_fermi_velocity_1e5_m_per_s": 4.04, "resistivity_times_mean_free_path_1e-16_ohm_m2": 15.9, "lowest_plasma_frequency_eV": 3.11, "highest_plasma_frequency_eV": 4.29, "resistivity_times_mean_free_path_along_best_axis_1e-16_ohm_m2": 12.2, "resistivity_times_mean_free_path_along_worst_axis_1e-16_ohm_m2": 22.7}, "structure": {"cell": {"a": 6.977, "b": 4.375, "c": 7.288}, "sites": [["Y", "4c", 0.012, 0.25, 0.2032], ["Cu", "4c", 0.2978, 0.25, 0.9129], ["Zn", "4c", 0.1855, 0.25, 0.5822]], "relaxed_in": "r²SCAN", "starting_structure": "a calculated one from the Alexandria database"}, "ground_state": {"method": "r²SCAN", "program": "dft", "energy_above_hull_meV_per_atom": 1, "magnetic_order": "none"}, "notes_on_the_results": {"notes": ["The plasma frequency is 4.29 eV along b, 3.59 along a and 3.11 along c, with a root mean square of 3.69. On their own k-mesh, these sums have 0.59 states per eV and atom at the Fermi level.", "The resistivity times λ is 12.2 × 10⁻¹⁶ Ω m² along b, 15.9 along a and 22.7 along c, with a harmonic mean of 15.9."]}, "run_times": {"this_property": ["r²SCAN single point with band energies, 11 runs (12 atoms, 192 k-points): from 10 s (bands at 69 k-points) to 38 s (bands at 930 k-points) on 16 vCPUs, summing to 3.7 min.", "BoltzTraP2, band interpolation and Boltzmann transport, 5 runs (12 atoms, 8 bands): from 3 s (69 irreducible k-points) to 48 s (2,790 irreducible k-points) on 4 vCPUs (AMD EPYC), summing to 66 s.", "Together these used 64 vCPU-minutes."]}}